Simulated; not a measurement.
{"formula": "Y3Cu4Ge4", "space_group": "Immm", "property": "plasma frequency and Fermi velocity", "method": {"name": "r²SCAN", "program": "The DFT code and BoltzTraP2 26.3.1", "known_error": "In our tests on 28 metals, its plasma frequencies missed the measured ones by 13% in the median and were mostly too high, most of all in the magnets Fe and FeSn, at 1.7 and 2.6 times the measured."}, "notes": ["BoltzTraP2 interpolated the bands from 454 irreducible k-points. The sums over the Fermi surface are at 300 K, without spin–orbit coupling. The plasma frequency is Drude's, unscreened. All electrons are taken to have one mean free path λ, which isn't calculated. Correlations that make electrons heavier are left out."], "structure": {"cell": {"a": 4.185, "b": 6.62, "c": 13.892}, "sites": [["Y", "2a", 0, 0, 0], ["Y", "4j", 0.5, 0, 0.3689], ["Cu", "8l", 0, 0.312, 0.3317], ["Ge", "4h", 0, 0.1903, 0.5], ["Ge", "4i", 0, 0, 0.2167]], "relaxed_in": "r²SCAN", "starting_structure": "a calculated one from the Materials Project"}, "values": {"plasma_frequency_eV": 3.17, "rms_fermi_velocity_1e5_m_per_s": 5.96, "resistivity_times_mean_free_path_1e-16_ohm_m2": 30.9, "lowest_plasma_frequency_eV": 2.52, "highest_plasma_frequency_eV": 3.91, "resistivity_times_mean_free_path_along_best_axis_1e-16_ohm_m2": 22.0, "resistivity_times_mean_free_path_along_worst_axis_1e-16_ohm_m2": 46.4}, "ground_state": {"method": "r²SCAN", "program": "dft", "energy_above_hull_meV_per_atom": 0, "magnetic_order": "none"}, "notes_on_the_results": {"notes": ["The plasma frequency is 3.91 eV along a, 2.90 along b and 2.52 along c, with a root mean square of 3.17.", "The resistivity times λ is 22.0 × 10⁻¹⁶ Ω m² along a, 33.2 along b and 46.4 along c, with a harmonic mean of 30.9."]}, "run_times": {"this_property": ["r²SCAN single point with band energies, 5 runs (11 atoms, 240 k-points): from 12 s (bands at 77 k-points) to 36 s (bands at 454 k-points) on 16 vCPUs (AMD EPYC), summing to 2.2 min.", "BoltzTraP2, band interpolation and Boltzmann transport, 3 runs (11 atoms, 4 bands): from 4 s (77 irreducible k-points) to 5 s (454 irreducible k-points) on 4 vCPUs (Intel Xeon), summing to 13 s.", "Together these used 36 vCPU-minutes."]}}